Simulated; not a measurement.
{"series": "The step along [010] on Pt(100)", "what_changes": "the terraces' width", "about": "These values are gathered from the members' own records, and the series may have further members that aren't given here. A pair of members is compared in the methods that have both. The methods disagree on it if two put it in opposite orders, each by more than any stated margin, and it's otherwise too close to tell if one is within that margin. Signs are counted likewise. A percentage is null where the mean size is within the margin. Agreement between methods doesn't show that they're right.", "quantities": [{"quantity": "the step's energy, in meV/Å", "methods_and_checks": ["Single points in VASP on PBEsol's structures, each stretched to the method's own bulk lattice, at 0 K and with no reconstruction. The slabs are about 18 Å thick, with 0.3 eV of smearing. The method missed our check against 13 measured step energies: r²SCAN+rVV10 was within 20% on Cu, Ag, Pt and Pb, but far off on TiN(111) and Nb(110). Its dipoles were 28% and 76% under two measured ones."], "members": [{"member": "5.9 Å, on (301)", "r²SCAN+rVV10": 68.6, "PBEsol": 73.2, "RPBE": 42.1, "LDA": 80.4}, {"member": "7.8 Å, on (401)", "r²SCAN+rVV10": 59.9, "PBEsol": 65.9, "RPBE": 35.6, "LDA": 72.8}, {"member": "9.8 Å, on (501)", "r²SCAN+rVV10": 55.2, "PBEsol": 62.1, "RPBE": 32.0, "LDA": 68.7}, {"member": "13.7 Å, on (701)", "r²SCAN+rVV10": 56.5, "PBEsol": 62.5, "RPBE": 32.6, "LDA": 69.0}], "agreement": {"margin": 3.0, "all methods": {"on_each_member's_sign": {"agree": 4, "disagree": 0}, "on_each_pair's_order": {"agree": 4, "disagree": 0, "too_close_to_tell": 2}}, "PBEsol against r²SCAN+rVV10": {"on_each_member's_sign": {"agree": 4, "disagree": 0}, "on_each_pair's_order": {"agree": 5, "disagree": 0, "too_close_to_tell": 1}, "mean_difference": 5.88, "mean_absolute_difference_as_percent_of_the_mean_size": 9.8, "mean_absolute_difference_in_changes_between_members_as_percent_of_their_mean_size": 15.8}, "RPBE against r²SCAN+rVV10": {"on_each_member's_sign": {"agree": 4, "disagree": 0}, "on_each_pair's_order": {"agree": 4, "disagree": 0, "too_close_to_tell": 2}, "mean_difference": -24.5, "mean_absolute_difference_as_percent_of_the_mean_size": 40.8, "mean_absolute_difference_in_changes_between_members_as_percent_of_their_mean_size": 23.6}, "LDA against r²SCAN+rVV10": {"on_each_member's_sign": {"agree": 4, "disagree": 0}, "on_each_pair's_order": {"agree": 5, "disagree": 0, "too_close_to_tell": 1}, "mean_difference": 12.7, "mean_absolute_difference_as_percent_of_the_mean_size": 21.1, "mean_absolute_difference_in_changes_between_members_as_percent_of_their_mean_size": 12.6}}}, {"quantity": "the step's dipole, in debye for each period", "methods_and_checks": ["Single points in VASP on PBEsol's structures, each stretched to the method's own bulk lattice, at 0 K and with no reconstruction. The slabs are about 18 Å thick, with 0.3 eV of smearing. The method missed our check against 13 measured step energies: r²SCAN+rVV10 was within 20% on Cu, Ag, Pt and Pb, but far off on TiN(111) and Nb(110). Its dipoles were 28% and 76% under two measured ones."], "members": [{"member": "5.9 Å, on (301)", "r²SCAN+rVV10": 0.178, "PBEsol": 0.169, "RPBE": 0.153, "LDA": 0.166}, {"member": "7.8 Å, on (401)", "r²SCAN+rVV10": 0.194, "PBEsol": 0.182, "RPBE": 0.163, "LDA": 0.18}, {"member": "9.8 Å, on (501)", "r²SCAN+rVV10": 0.197, "PBEsol": 0.182, "RPBE": 0.165, "LDA": 0.18}, {"member": "13.7 Å, on (701)", "r²SCAN+rVV10": 0.2, "PBEsol": 0.183, "RPBE": 0.166, "LDA": 0.18}], "agreement": {"margin": 0.02, "all methods": {"on_each_member's_sign": {"agree": 4, "disagree": 0}, "on_each_pair's_order": {"agree": 0, "disagree": 0, "too_close_to_tell": 6}}, "PBEsol against r²SCAN+rVV10": {"on_each_member's_sign": {"agree": 4, "disagree": 0}, "on_each_pair's_order": {"agree": 0, "disagree": 0, "too_close_to_tell": 6}, "mean_difference": -0.0133, "mean_absolute_difference_as_percent_of_the_mean_size": 6.9, "mean_absolute_difference_in_changes_between_members_as_percent_of_their_mean_size": null}, "RPBE against r²SCAN+rVV10": {"on_each_member's_sign": {"agree": 4, "disagree": 0}, "on_each_pair's_order": {"agree": 0, "disagree": 0, "too_close_to_tell": 6}, "mean_difference": -0.0305, "mean_absolute_difference_as_percent_of_the_mean_size": 15.9, "mean_absolute_difference_in_changes_between_members_as_percent_of_their_mean_size": null}, "LDA against r²SCAN+rVV10": {"on_each_member's_sign": {"agree": 4, "disagree": 0}, "on_each_pair's_order": {"agree": 0, "disagree": 0, "too_close_to_tell": 6}, "mean_difference": -0.0158, "mean_absolute_difference_as_percent_of_the_mean_size": 8.2, "mean_absolute_difference_in_changes_between_members_as_percent_of_their_mean_size": null}}}]}